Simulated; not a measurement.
{"title": "Diffusion of Li through Zr, as an interstitial", "series": ["Guests in Zr, between the sites", "Li in elemental metals, between the sites"], "method": "Plane-wave PAW DFT in our DFT code, in a neutral periodic cell of the ideal crystal, of fixed size, at 0 K, with no zero-point energy or spin–orbit coupling. The learned potential PET-MAD-S 1.6 proposed starting structures, and gives none of the values. r²SCAN relaxed them with quicker settings: a 2×2×2 k-mesh, a smearing of 0.2 eV, coarser grids, larger cores for a host's late metals, and plane waves that fade out around 390 eV. r²SCAN's energies are single points at those structures, on a 5×5×4 mesh (interpolated from a coarser one) with that cutoff at 390 eV and a search for lower electronic and magnetic states, and are extrapolated from a smearing of 0.1 eV to none. PBEsol, RPBE and optB86b-vdW gave single points on the coarse mesh, with spin only where r²SCAN has moments and with those structures stretched to each one's own lattice, and take r²SCAN's correction for the mesh.", "search": "The potential found 7 forms and tried 46 paths between them. r²SCAN then made 13 relaxations, screened the saddles that could matter by single points, and made 20 climbing-image elastic bands, from bent starts. No saddle's vibrations were calculated. The search lets the guest push out a host atom that stays near, but adds no other defect to the ideal crystal. This is diffusion through the perfect lattice, while in a real film grain boundaries are often much faster.", "definitions": "The migration barrier is the highest saddle of the lowest path found on which the guest can travel without end, over the defect's lowest form. The highest saddle over the guest's own element is the solution energy plus the barrier. The guest comes from body-centred cubic Li. A relaxation volume is by how much the defect would swell the crystal at a fixed shape (which the bulk modulus also assumes), and directions are on the conventional cell's three axes.", "known_errors": "Against measurements, the main method's activation energies, by the lower of both routes, were 24% off on average (0.28 eV, and at worst 56% too low, for Ni in Zr) for 5 fast diffusers in Ti and Zr. Differences between guests in one host were off by 0.26 eV, which is 26% of their mean size, and 6 of the 6 over 0.3 eV had the right sign. That misses our mark for the values. The barrier wasn't checked apart from the other terms. In tests, a final mesh 1.6 times as dense moved 9 barriers by 0.01 eV on average (0.4% of their size, and 0.03 eV at most), and 21 vacancies' formation energies by 0.03 eV on average (1.4% of their size, and 0.13 eV at most). Cells of twice the size moved 14 barriers by 0.09 eV on average (3.0% of their size, and 0.39 eV at most), and 12 vacancies' formation energies by 0.07 eV on average (2.3% of their size, and 0.29 eV at most). VASP in our DFT code's place moved 7 barriers by 0.01 eV on average (0.3% of their size, and 0.02 eV at most), and 4 vacancies' formation energies by 0.01 eV on average (0.3% of their size, and 0.02 eV at most). The search can miss a lower path or form. Of 53 routes that a test searched again, twice as hard and with other potentials, 4 ended with a saddle or a resting form over 0.1 eV lower, and 2 with one that much higher, by up to 23% of the barrier. ", "host": {"name": "Zr", "structure": "hexagonal close-packed", "space_group": "P6_3/mmc (194)", "r²SCAN lattice constants, Å": [3.245, 3.245, 5.155], "r²SCAN bulk modulus, GPa": 95, "supercell": "96 sites, at least 12.98 Å from their images"}, "values": {"migration barrier, eV": {"r²SCAN": 0.19, "PBEsol": 0.06, "RPBE": 0.08, "optB86b-vdW": 0.06}, "solution energy, eV": {"r²SCAN": 2.37, "PBEsol": 2.43, "RPBE": 2.39, "optB86b-vdW": 2.44}, "highest saddle over the guest's own element, eV": {"r²SCAN": 2.55, "PBEsol": 2.49, "RPBE": 2.48, "optB86b-vdW": 2.5}, "highest saddle over the guest on a host's site, eV": {"r²SCAN": 1.78, "PBEsol": 1.81, "RPBE": 1.83, "optB86b-vdW": 1.8}, "directions": "That barrier is for travel along [0 0 1] or any equivalent.", "migration barrier in all three dimensions, eV": {"r²SCAN": 0.39, "PBEsol": 0.26, "RPBE": 0.34, "optB86b-vdW": 0.29}, "agreement": "r²SCAN, PBEsol, RPBE and optB86b-vdW put the migration barrier from 0.06 to 0.19 eV, a spread of 68% of r²SCAN's value."}, "rates": {"about": "Each is log₁₀ of a rate in s⁻¹, as ν exp(−E/kT) with that functional's energy. ν is 5.8 THz, the frequency in a sine-shaped well of the limiting hop's r²SCAN height, length and mass. That leaves out the entropy and the number of equivalent hops, which can add two or more decades, and an error of 0.1 eV is 0.75 decades at 400 °C. Where the barrier is under a few kT, this law doesn't hold.", "one interstitial's passages over the highest saddle": {"100 °C": {"r²SCAN": 10.2, "PBEsol": 12.0, "RPBE": 11.6, "optB86b-vdW": 11.9}, "400 °C": {"r²SCAN": 11.4, "PBEsol": 12.3, "RPBE": 12.1, "optB86b-vdW": 12.3}, "800 °C": {"r²SCAN": 11.9, "PBEsol": 12.5, "RPBE": 12.4, "optB86b-vdW": 12.5}}}, "the lowest form, in r²SCAN": {"form": "The guest lies off the sites, 1.89 Å from the nearest.", "guest's nearest atoms' distances, Å": {"Zr": [2.33, 2.33, 2.33, 2.97, 2.97, 2.98]}, "guest's moment, μB": 0.0, "relaxation volume, Å³": 13.3, "atoms around the guest (x y z from it, Å)": "Zr -1.99 1.15 0.40; Zr 1.99 1.14 0.40; Zr 0.00 -2.30 0.39; Zr 0.00 1.86 -2.32; Zr -1.61 -0.94 -2.32; Zr 1.62 -0.94 -2.32; Zr 0.00 1.86 2.83; Zr -1.61 -0.94 2.83; Zr 1.62 -0.94 2.83"}, "the highest saddle, in r²SCAN": {"on a hop in which": "the guest moves 1.98 Å", "guest's nearest atoms' distances, Å": {"Zr": [2.44, 2.44, 2.57, 2.57, 2.78, 2.79]}, "guest's moment, μB": 0.0, "relaxation volume, Å³": 14.3, "atoms around the guest (x y z from it, Å)": "Zr -1.74 -0.51 1.63; Zr 0.43 -1.76 -1.64; Zr 2.09 -0.40 1.44; Zr -1.38 1.60 -1.45; Zr 0.33 2.42 1.33; Zr 1.94 1.49 -1.34; Zr -2.82 -1.34 -1.16; Zr 0.26 -3.12 1.15"}, "path": {"about": "Energies here are r²SCAN's with the quicker settings, over form A, which is the lowest with the final ones. These hops can be repeated without end, and each round advances the guest by 2.58 Å along [0 0 1] on average.", "forms": {"A": {"energy, eV": 0.0, "form": "The guest lies off the sites, 1.89 Å from the nearest."}}, "hops": [{"from": "A", "to": "A", "in which": "the guest moves 0.6 Å", "top, eV": 0.01}, {"from": "A", "to": "A", "in which": "the guest moves 1.98 Å", "top, eV": 0.19}]}, "run_times": ["r²SCAN relaxation of the perfect supercell, in our DFT code (96 atoms): 91 s on 16 vCPUs (AMD EPYC).", "r²SCAN single points at the full cutoff, on the fine mesh with a search for lower electronic states, and on the coarse mesh, in our DFT code (96 atoms): 557 s on 16 vCPUs (AMD EPYC).", "single points in PBEsol, RPBE, optB86b-vdW, in our DFT code (96 atoms): 147 s on 8 vCPUs (AMD EPYC).", "relaxations of a reference crystal or molecule in each functional, in our DFT code, 4 runs (2 atoms): 6 to 13 s each on 8 vCPUs (AMD EPYC).", "a search for forms and paths with the learned potential PET-MAD-S 1.6, which only proposes structures (97 atoms): 498 s on 8 vCPUs (Intel Xeon).", "a stretch of the search for the lowest path, which is many r²SCAN relaxations and elastic bands, in our DFT code (97 atoms): 721 s on one H100.", "r²SCAN single points at the full cutoff, on the fine mesh with a search for lower electronic states, and on the coarse mesh, in our DFT code, 4 runs (97 atoms): 37 to 50 s each on one H100.", "single points in PBEsol, RPBE, optB86b-vdW, in our DFT code (97 atoms): 34 s on one H100."]}